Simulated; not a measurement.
{"formula": "Ba3PaPu2O9", "space_group": "C2/m", "property": "refractive index and optical absorption", "method": {"name": "r²SCAN by independent particles, moved to HSE06's gap, without excitons, local fields, phonons or spin–orbit coupling", "program": "dft", "known_error": "We have no test on magnets, and in our tests on 54 other crystals with direct gaps over 1.2 eV, it missed the refractive index measured below the gap by 3% on average."}, "notes": ["Spin–orbit coupling, which is left out, splits a partly filled f shell, and may change the gap and this spectrum markedly.", "The onsets share the error of HSE06's gap. We have no test on such magnets, and in our tests on four magnetic dioxides of actinides HSE06 missed the measured gap by 0.3 eV on average.", "The remaining notes are on the crystal's structure and ground state.", "Few compounds of Pa have been made, so a missing competing phase is likelier than usual.", "A partly filled 5f shell has several states in r²SCAN, and a calculation can end in one that is up to 0.1 eV per atom above the lowest, with another gap and another ranking of the magnetic orders. An order of the 5f electrons can distort a crystal far more here than it really does: in our tests it strained a cubic one by 3.5%.", "r²SCAN puts the filled 5f levels of plutonium too high and the empty ones too low, so the real gap may be much wider than r²SCAN's, as it was by 1.5 to 2 eV in our tests of three dioxides.", "r²SCAN can choose the wrong magnetic order, or give one to a crystal that really has none."], "caution": "Some of these results are doubtful; see the notes after them.", "structure": {"cell": {"a": 10.842, "b": 6.223, "c": 7.707, "beta": 90.76}, "sites": [["Ba", "2a", 0, 0, 0], ["Ba", "4i", 0.3364, 0, 0.3089], ["Pa", "2c", 0, 0, 0.5], ["Pu", "4i", 0.3373, 0, 0.8276], ["O", "2b", 0, 0.5, 0], ["O", "4e", 0.25, 0.25, 0], ["O", "4i", 0.1905, 0, 0.6055], ["O", "8j", 0.0463, 0.2441, 0.3119]], "relaxed_in": "r²SCAN", "starting_structure": "a calculated one from the Alexandria database"}, "values": {"refractive_index_at_long_wavelengths": 2.55, "electronic_permittivity": 6.88, "refractive_index_at_589_nm": 2.45, "refractive_index_at_589_nm_by_polarisation": {"at 45° from a": 2.78, "at 45° from c": 2.27, "along b": 2.3}, "birefringence_at_long_wavelengths": 1.279, "birefringence_at_589_nm": 0.508, "abbe_number": null, "onset_of_direct_absorption_at_1_per_μm_eV": 0.92, "onset_above_band_gap_eV": 0.0, "onset_of_direct_absorption_at_10_per_μm_eV": 0.92, "direct_absorption_at_589_nm_per_μm": 13, "efficiency_of_an_ideal_solar_cell_0.5_μm_thick_by_direct_absorption_percent": 18.1}, "ground_state": {"method": "r²SCAN", "program": "dft", "energy_above_hull_meV_per_atom": 27, "magnetic_order": "antiferromagnetic"}, "notes_on_the_results": {"notes": ["Every transition is moved up by 0.61 eV, which makes the least direct gap 0.92 eV, as in HSE06. That is also its band gap.", "The transition across r²SCAN's least direct gap is weak: its Kane energy 2|p|²/m is 0.05 eV, as a mean over polarisations. No transition at that point up to 3.0 eV higher has a mean Kane energy of 1 eV. But absorption is strong just above that gap, so the transition across the least direct gap doesn't describe the edge.", "Some polarisation reaches 1 per μm at 0.92 eV, but from 1.10 to 1.36 eV none does, and only at 2.17 eV do they all. The first polarisation lies at 40° from a and the last at 38° from c, 89° apart. In between, the strongest absorption falls back to 0.00 per μm, at 1.11 eV.", "Up to 8 eV, the mean ε₂, smoothed by 0.1 eV, has peaks of 13 at 1.0 eV, 0.23 at 1.5 eV, 1.3 at 2.1 eV and 1.7 at 5.0 eV.", "Light of 589 nm lies above the direct gap, so the index there is the real part of a complex one, which we haven't tested and which can change fast with the wavelength. The mean index rises by 0.0143 from 656 to 486 nm, for an Abbe number of 97.4, which doesn't count, since the crystal absorbs at or near those wavelengths.", "The mean indices, the absorption, its onsets and the efficiency are from n and k averaged over the three principal polarisations, whose permittivities are the eigenvalues of the complex tensor. The electronic permittivity is the mean of those eigenvalues in the static limit, and so needn't be the mean index squared. At 589 nm the three polarisations have indices of 2.27, 2.30 and 2.78, and coefficients 4πk/λ of 0.76, 0.82 and 37 per μm. The onsets that are given for single polarisations are for linear ones, which needn't be these. Where the polarisations differ much, a real film or powder can be far from their mean, depending on its grains' size and orientation.", "Sunlight (AM1.5G) offers 52.1 mA/cm² above the band gap of 0.92 eV, of which a film 500 nm thick on a mirror, with no reflection at its front, absorbs 31.6. With only the radiative loss of a perfect absorber with that gap, a film's efficiency would be 18.1%. That is as uncertain as the absorption near the edge.", "At photon energies where a polarisation has a negative ε₁ and an ε₂ under 0.05, it reflects light and hardly absorbs it, so its k counts as zero in the absorption, the onsets and the efficiency. That holds for a uniform film, and for these smeared lines, which have no far tails. Lines with tails could absorb much of that light, and so could a film of very fine grains, unless all three ε₁ are negative. Counting that k would raise the efficiency from 18.1 to 24.1%.", "The shift exceeds the gap that it corrects, so the strength of the absorption near the edge is uncertain. Where that absorption is strong, the index is uncertain too, even at long wavelengths. In a magnet one shift for all transitions is crude, and those within an ion's own shell, which colour many such crystals, are missing. With Pa and Pu, spin–orbit coupling could lower the edge by anything from almost nothing to about 1.2 eV, and no value from this spectrum is corrected for that. If p, d or f levels of Pa and Pu form a band edge, spin–orbit coupling mixes them, which can brighten a weak or forbidden transition, though not one that parity forbids, and can shrink the spread between polarisations. r²SCAN misplaces the f levels of Pa and Pu, so the transitions from or to them are unreliable.", "The remaining notes are on the crystal's structure and ground state.", "The crystal's relaxation began in space group P-3m1 with 15 atoms in the primitive cell, and didn't keep that symmetry.", "The ground state's moments on plutonium are the spins alone, without the orbital moments that spin–orbit coupling brings. The real moments on plutonium, and their order, may be quite different, or they may vanish."]}, "run_times": {"this_property": ["HSE06 single point with band energies, 2 runs (30 atoms, 24 k-points, bands at 5 k-points, spin-polarised): 20 to 25 min each on 32 vCPUs (Intel Xeon).", "PBEsol+U single point, 2 runs (30 atoms, 9 k-points, spin-polarised): 1.8 to 1.9 min each on 4 vCPUs (Intel Xeon).", "PBEsol+U search for the lowest filling of the orbitals (30 atoms, 9 k-points, spin-polarised, light settings): 4.9 min on 4 vCPUs (Intel Xeon).", "r²SCAN single point with independent-particle optics, 2 runs (30 atoms, 72 k-points, spin-polarised): 3.8 min (1 k-point for the optics, 138 empty bands) and 70 min (206 empty bands, k·p interpolation between the k-points) on 16 vCPUs (Intel Xeon).", "Together these used 44 vCPU-hours."]}}